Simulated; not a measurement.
{"formula": "Ba2MgSb2", "space_group": "Cmc2_1", "property": "electronic permittivity and Born charges", "method": {"name": "HSE06 perturbation theory, with the ions held, on the structure from r²SCAN+rVV10", "program": "dft", "known_error": "In our tests of HSE06 on 19 crystals without moments, the electronic permittivity was typically 2% from the measured one, and at worst 35% too low."}, "notes": ["The indices and the reflectance, at normal incidence, hold well below the gap and above the vibrations, and the polarisability is by Clausius and Mossotti's relation. A single permittivity is a mean over directions, and the single index and the reflectance follow from the mean electronic permittivity. The principal indices are listed lowest first, and the birefringence is their spread.", "Tensors have x along a and y in the plane of a and b, and a Born tensor is that of the atom at its site's listed position, with a row for each direction of the field. An element's sites are numbered in the structure's order.", "The structure's stability wasn't tested in HSE06.", "The values leave out spin–orbit coupling.", "The remaining notes are on the crystal's structure and ground state.", "Without spin–orbit coupling, a narrow gap in r²SCAN+rVV10 of a compound of Sb, Te, Hg or Tl can be too wide as well as too narrow.", "With spin–orbit coupling a gap in r²SCAN+rVV10 is usually too narrow, so it needn't be nearer the real one than the gap without."], "caution": "Some of these results are doubtful; see the notes after them.", "structure": {"cell": {"a": 4.901, "b": 18.34, "c": 8.477}, "sites": [["Ba", "4a", 0, 0.0351, 0], ["Ba", "4a", 0, 0.2049, 0.3244], ["Mg", "4a", 0, 0.408, 0.1448], ["Sb", "4a", 0, 0.1673, 0.7211], ["Sb", "4a", 0, 0.4393, 0.7956]], "relaxed_in": "r²SCAN+rVV10", "starting_structure": "a calculated one from the Open Quantum Materials Database"}, "values": {"electronic_permittivity": 8.53, "refractive_index": 2.92, "principal_refractive_indices": [2.864, 2.926, 2.972], "birefringence": 0.108, "reflectance_below_the_gap": 0.24, "electronic_polarisability_Å3_per_formula_unit": 32.5, "electronic_permittivity_tensor": [[8.83, 0, 0], [0, 8.2, 0], [0, 0, 8.56]], "born_charges_e": [{"site": "Ba1", "mean": 2.16, "tensor": [[2.37, 0, 0], [0, 1.5, -0.11], [0, -0.12, 2.62]]}, {"site": "Ba2", "mean": 2.49, "tensor": [[2.37, 0, 0], [0, 3.13, -0.62], [0, -0.62, 1.96]]}, {"site": "Mg", "mean": 1.77, "tensor": [[2.1, 0, 0], [0, 1.5, -0.08], [0, 0.2, 1.71]]}, {"site": "Sb1", "mean": -3.18, "tensor": [[-3.45, 0, 0], [0, -3.2, -0.16], [0, -0.05, -2.9]]}, {"site": "Sb2", "mean": -3.23, "tensor": [[-3.39, 0, 0], [0, -2.93, 0.45], [0, 0.12, -3.39]]}]}, "ground_state": {"method": "r²SCAN+rVV10", "program": "dft", "energy_above_hull_meV_per_atom": 5, "magnetic_order": "none"}, "notes_on_the_results": {"notes": ["Those differ slightly, which adds to the error of any difference between the runs, and can by itself fail a check.", "The field's first k-mesh was too coarse, so HSE06's response is from a finer one.", "Where the gap without exact exchange is narrow or closed, as it is here, HSE06's electronic permittivity can be far off.", "The remaining notes are on the crystal's structure and ground state.", "The crystal lies 5 meV per atom above another structure of this formula, one built by analogy with a form of Ba₂ZnSb₂, in space group Ibam."]}, "run_times": {"this_property": ["HSE06 single point (10 atoms, 24 k-points): 35 s on 16 vCPUs (Intel Xeon).", "HSE06 DFPT permittivity and Born charges with their ground state (10 atoms, 24 k-points): 16 min on 32 vCPUs (Intel Xeon).", "r²SCAN DFPT permittivity and Born charges with their ground state (10 atoms, 24 k-points): 1.8 min on 16 vCPUs (Intel Xeon).", "r²SCAN DFPT permittivity and Born charges with their ground state (10 atoms, 60 k-points, 225-point k-mesh for the density and further k-points of its own for the field's response): 85 s on 16 vCPUs (Intel Xeon).", "HSE06 DFPT permittivity and Born charges with their ground state (10 atoms, 80 k-points, further k-points of its own for the field's response): 6.2 min on 32 vCPUs (Intel Xeon).", "Together these used 13 vCPU-hours."]}}